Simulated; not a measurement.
{"what": "The passage of one Ni atom through monolayer 1H-MoS₂ with one S vacancy in the upper face, at 4% biaxial tension.", "series": ["Metals through monolayer 1H-MoS₂ with one S vacancy in the upper face, at 4% biaxial tension (the metal changes)", "Ni through monolayer 1H-MoS₂ with one S vacancy in the upper face, under biaxial tension (the strain changes)"], "method": "Plane-wave PAW DFT in our DFT code, with a smooth cutoff about 480 eV, Gaussian smearing of 0.01 eV, a dipole correction and a search for lower electronic states at each minimum and top. Structures, and every value that names no other method, are from r²SCAN+rVV10 on Γ alone, at its own lattice constant. The values of HSE06+rVV10, rev-vdW-DF2, RPBE are single points at those structures, and not their own minima or saddles. HSE06's rVV10 has our DFT code's own fitted damping. RPBE has no dispersion. Each value under energies includes the change that r²SCAN+rVV10 gave on a Γ-centred 3×3 k-mesh. The periodic cell is neutral, with one guest, and the sheet free-standing, with no substrate, metal film or field. Energies are static, with no zero-point or thermal terms, and with collinear spin and no spin–orbit coupling.", "search": "The learned potential PET-MAD-S 1.6 proposed the structures: it dropped the atom on up to ten spots of each face (or of one, where they're alike) and put it at 16 random places in the sheet, all within 2.5 Å of the defect's middle, and relaxed 13 ways through, of which 2 had their minima relaxed in DFT. The minima and tops given here were then relaxed in r²SCAN+rVV10, with every atom free and the cell fixed, the tops by a climbing elastic band. The atom was also dropped into the widest channel in r²SCAN+rVV10 itself. The path is the lowest over all those hops, which may be joined through copies by symmetry. Hops that looked far lower than the highest weren't climbed. No path was tried on which the atom stays behind in place of one of the sheet's, so a lower route may exist.", "lab_check": "The barriers are unchecked, as we found no measured one for a metal's passage through a known opening. Against related measurements, mostly on supported sheets or bulk crystals, r²SCAN+rVV10 missed two of our marks. Taking a top under the free atom's energy plus 0.3 eV as passable, it gave 4 of 5 reported outcomes (3 of them inferred with DFT's help), but not the only one that was blocked, Au at bilayer silica. For K on graphene it gave a binding 46% (0.46 eV) stronger, and a height just over 7% lower, than those on graphite, against marks of 25% and 7%. It met our marks on 6 bond lengths in graphene's holes (1.2% off on average; 4 are EXAFS fits of N-doped carbon powders) and on adatoms' sites and magnetism (5 of 6 right, but not Co's site).", "known_errors": "The search can miss a lower path or minimum. A second one, with other random starts and twice the effort, moved 5 of 58 random cases' barriers by over 0.1 eV: one down by 0.4 eV (53%), and four up by 8 to 14%. Another learned potential led DFT to a barrier over 0.1 eV lower in 2 of 27 (by 4 to 5%), and to such a deeper minimum in 1 of 28 (by 7% of its binding). Cells about twice as large moved 10 barriers by 0.05 eV on average (1.5% of their mean, but 45% of the smallest), and their binding energies by up to 7%, though the cases that depend most on the k-mesh weren't among them. In 4 cases VASP, on the same structures, differed by up to 0.02 eV in the barrier (at most 8%) and up to 0.13 eV in the binding energy (29% of that one).", "definitions": "A minimum counts if the guest has pulled none of the sheet's atoms from its place and lies within 3.3 Å of the defect's axis, or else only where no other was found. A landing is the lowest such one that an atom dropped from that side relaxed into, which can lie within the sheet, or at which the proposed paths stopped at over 2.1 Å from the middle on that side, if the way from there has the same top. A barrier is the path's top over that landing, so it leaves out the energy to get away again afterwards. The binding energy is the free atom's and the empty sheet's, less that of the deepest minimum that counts, which needn't lie on the path. A height is over the sheet's middle plane, as that lies about the atom. The solid metal is fcc Ni.", "empty_sheet": {"cell": "Mo27S53", "unstrained_lattice_constant_A": 3.172, "faces_are_alike": false, "widest_straight_channel_radius_to_the_nuclei_A": 1.86, "cell_moment_muB": {"r²SCAN+rVV10": 0.0, "HSE06+rVV10": 0.0, "rev-vdW-DF2": 0.0, "RPBE": 0.0}, "highest_filled_and_lowest_empty_level_from_the_upper_vacuum_eV": {"r²SCAN+rVV10": [-5.86, -5.12], "HSE06+rVV10": [-6.14, -5.0]}, "about": "This is the lowest form that was found from starts near the plain cut. One whose atoms have hopped to other sites could be lower.", "largest_move_as_the_opening_relaxed_A": 0.09}, "free_atom_moment_muB": {"r²SCAN+rVV10": 2.0, "HSE06+rVV10": 2.0, "rev-vdW-DF2": 2.0, "RPBE": 2.0}, "outcome": "In r²SCAN+rVV10 the cell's moment is 0 μB at the upper landing and 2 at the top, so the barrier assumes that the spin changes freely on the way.", "energies": {"barrier_from_above_eV": {"r²SCAN+rVV10": 2.13, "HSE06+rVV10": 2.02, "rev-vdW-DF2": 2.54, "RPBE": 2.7}, "barrier_from_below_eV": {"r²SCAN+rVV10": 1.16, "HSE06+rVV10": 0.82, "rev-vdW-DF2": 1.51, "RPBE": 1.71}, "binding_energy_eV": {"r²SCAN+rVV10": 4.43, "HSE06+rVV10": 3.85, "rev-vdW-DF2": 4.63, "RPBE": 3.82}, "top_over_the_free_atom_eV": {"r²SCAN+rVV10": -2.3, "HSE06+rVV10": -1.83, "rev-vdW-DF2": -2.09, "RPBE": -1.12}, "deepest_minimum_over_the_solid_metal_eV": {"r²SCAN+rVV10": 0.42}, "top_over_the_solid_metal_eV": {"r²SCAN+rVV10": 2.55}, "deepest_minimum_over_an_adatom_on_the_perfect_sheet_eV": {"r²SCAN+rVV10": -1.0, "HSE06+rVV10": -1.39, "rev-vdW-DF2": -1.05, "RPBE": -1.0}, "top_over_an_adatom_on_the_perfect_sheet_eV": {"r²SCAN+rVV10": 1.14, "HSE06+rVV10": 0.63, "rev-vdW-DF2": 1.49, "RPBE": 1.7}}, "agreement": {"barrier_from_above": "The 4 functionals span 0.68 eV (32% of r²SCAN+rVV10's value), and agree on the sign.", "binding_energy": "The 4 functionals span 0.81 eV (18% of r²SCAN+rVV10's value), and agree on the sign.", "top_over_the_free_atom": "The 4 functionals span 1.18 eV (51% of r²SCAN+rVV10's value), and agree on the sign."}, "rates": {"about": "log₁₀ of the passages a second of an atom at the upper landing, by Arrhenius's law with an assumed, and not calculated, attempt frequency of 10¹³ per second. It leaves out getting away on the far side, and the atom's leaving by easier ways.", "at_100_C": {"r²SCAN+rVV10": -15.8, "HSE06+rVV10": -14.3, "rev-vdW-DF2": -21.3, "RPBE": -23.5, "spread_in_decades": 9.2}, "at_400_C": {"r²SCAN+rVV10": -2.9, "HSE06+rVV10": -2.1, "rev-vdW-DF2": -6.0, "RPBE": -7.2, "spread_in_decades": 5.1}}, "landing_from_above": {"height_A": 1.56, "nearest_neighbours_A": {"Mo": [2.5, 2.51, 2.51]}, "guest_hirshfeld_moment_muB": 0.0, "guest_bader_charge_e": -0.02, "largest_move_of_a_sheet_atom_A": 0.04, "cell_moment_muB": {"r²SCAN+rVV10": 0.0, "HSE06+rVV10": 0.0, "rev-vdW-DF2": 0.0, "RPBE": 0.0}, "highest_filled_and_lowest_empty_level_from_the_upper_vacuum_eV": {"r²SCAN+rVV10": [-5.75, -5.0], "HSE06+rVV10": [-6.05, -4.85]}}, "landing_from_below": {"height_A": -2.43, "nearest_neighbours_A": {"S": [2.12, 2.12, 2.17], "Mo": [2.45]}, "guest_hirshfeld_moment_muB": 0.0, "guest_bader_charge_e": 0.43, "largest_move_of_a_sheet_atom_A": 0.09, "cell_moment_muB": {"r²SCAN+rVV10": 0.0, "HSE06+rVV10": 0.0, "rev-vdW-DF2": 0.0, "RPBE": 0.0}, "highest_filled_and_lowest_empty_level_from_the_upper_vacuum_eV": {"r²SCAN+rVV10": [-5.82, -5.11], "HSE06+rVV10": [-6.1, -4.98]}}, "top_of_the_path": {"height_A": -0.09, "nearest_neighbours_A": {"S": [2.22, 2.46, 2.46, 2.47, 2.47], "Mo": [2.3, 2.3, 2.31]}, "guest_hirshfeld_moment_muB": 0.16, "guest_bader_charge_e": 0.19, "largest_move_of_a_sheet_atom_A": 0.47, "cell_moment_muB": {"r²SCAN+rVV10": 2.0, "HSE06+rVV10": 2.0, "rev-vdW-DF2": 2.0, "RPBE": 2.0}, "highest_filled_and_lowest_empty_level_from_the_upper_vacuum_eV": {"r²SCAN+rVV10": [-5.82, -5.41], "HSE06+rVV10": [-6.23, -5.26]}, "energy_of_bending_the_sheet_alone_eV": 1.95}, "path": {"about": "From above to below, in r²SCAN+rVV10, without the finer mesh. Energies count from the landing from above, and the images' include the smearing's entropy.", "steps": [{"minimum_eV": 0.0, "height_A": 1.56, "nearest_neighbours_A": {"Mo": [2.5, 2.51, 2.51]}}, {"hop": "climbed", "top_eV": 2.1, "images_height_A": [1.56, 1.58, 1.34, 0.96, 0.55, -0.09, -0.69, -1.44, -1.92], "images_eV": [0.0, 0.26, 0.51, 1.06, 1.38, 2.1, 1.64, 1.29, 1.04], "images_cell_moment_muB": [0.0, 0.0, 0.0, 2.0, 2.0, 2.0, 0.0, 0.0, 0.0]}, {"minimum_eV": 1.04, "height_A": -1.92, "nearest_neighbours_A": {"S": [2.07, 2.07, 2.09], "Mo": [2.7, 2.74, 2.75]}}, {"hop": "climbed", "top_eV": 1.85, "images_height_A": [-1.92, -2.26, -2.44, -2.47, -2.43], "images_eV": [1.04, 1.4, 1.85, 1.41, 0.97], "images_cell_moment_muB": [0, 0, 0, 0, 0]}, {"minimum_eV": 0.97, "height_A": -2.43, "nearest_neighbours_A": {"S": [2.12, 2.12, 2.17], "Mo": [2.45]}}], "crosses_this_far_from_the_axis_A": 1.8}, "structures": {"about": "Cartesian positions in Å, from r²SCAN+rVV10, of the guest and of 24 of the sheet's atoms about its way.", "cell": [[14.847, 8.572, 0.0], [-14.847, 8.572, 0.0], [0.0, 0.0, 17.0]], "empty": ["Mo 3.27 -1.89 -0.02", "Mo 1.63 0.94 -0.04", "S 3.23 0.00 1.50", "S 3.29 0.02 -1.54", "Mo -1.63 0.94 -0.04", "S 0.00 0.00 -1.51", "Mo -3.30 3.80 0.00", "S -1.61 2.80 1.50", "S -1.66 2.84 -1.54", "Mo 0.00 3.77 -0.02", "S 1.61 2.80 1.50", "S 1.66 2.84 -1.54", "Mo -1.64 -4.75 0.00", "Mo -3.27 -1.89 -0.02", "S -1.62 -2.80 1.50", "S -1.62 -2.86 -1.54", "Mo 0.00 -1.89 -0.04", "S 1.62 -2.80 1.50", "S 1.62 -2.86 -1.54", "S -4.92 -2.84 1.51", "S -4.94 -2.85 -1.52", "Mo -4.94 0.95 0.00", "S -3.23 0.00 1.50", "S -3.29 0.02 -1.54"], "landing_from_above": ["Ni 0.00 -0.01 1.55", "Mo 3.28 -1.90 -0.02", "Mo 1.66 0.96 -0.06", "S 3.24 0.00 1.50", "S 3.31 0.01 -1.55", "Mo -1.66 0.96 -0.06", "S 0.00 0.00 -1.53", "Mo -3.29 3.81 0.00", "S -1.62 2.81 1.50", "S -1.66 2.87 -1.55", "Mo 0.00 3.79 -0.02", "S 1.62 2.81 1.50", "S 1.66 2.87 -1.55", "Mo -1.65 -4.76 0.00", "Mo -3.28 -1.90 -0.02", "S -1.62 -2.81 1.50", "S -1.65 -2.88 -1.56", "Mo 0.00 -1.92 -0.06", "S 1.62 -2.81 1.50", "S 1.65 -2.88 -1.56", "S -4.93 -2.85 1.51", "S -4.95 -2.86 -1.51", "Mo -4.94 0.95 0.00", "S -3.24 0.00 1.50", "S -3.31 0.01 -1.55"], "landing_from_below": ["Ni -1.68 0.97 -2.46", "Mo 3.26 -1.88 -0.03", "Mo 1.64 0.95 -0.04", "S 3.23 0.00 1.50", "S 3.29 0.03 -1.55", "Mo -1.63 0.94 -0.01", "S 0.02 -0.01 -1.54", "Mo -3.31 3.81 0.00", "S -1.61 2.81 1.48", "S -1.65 2.90 -1.60", "Mo 0.03 3.79 -0.03", "S 1.62 2.81 1.50", "S 1.68 2.85 -1.55", "Mo -1.64 -4.76 0.00", "Mo -3.27 -1.92 -0.03", "S -1.62 -2.81 1.50", "S -1.63 -2.88 -1.55", "Mo 0.00 -1.90 -0.04", "S 1.62 -2.80 1.50", "S 1.62 -2.87 -1.55", "S -4.93 -2.85 1.51", "S -4.95 -2.87 -1.52", "Mo -4.95 0.96 0.00", "S -3.24 -0.01 1.48", "S -3.34 -0.02 -1.60"], "top_of_the_path": ["Ni -1.58 -0.91 -0.12", "Mo 3.36 -1.95 -0.02", "Mo 1.78 1.03 -0.08", "S 3.28 -0.02 1.50", "S 3.36 -0.02 -1.55", "Mo -1.79 1.38 -0.12", "S 0.03 0.02 -1.32", "Mo -3.32 3.94 -0.01", "S -1.67 3.03 1.53", "S -1.69 3.13 -1.64", "Mo -0.01 3.88 -0.02", "S 1.62 2.85 1.50", "S 1.66 2.92 -1.55", "Mo -1.66 -4.79 0.00", "Mo -3.58 -2.06 0.00", "S -1.63 -2.83 1.44", "S -1.72 -2.91 -1.54", "Mo 0.30 -2.24 -0.12", "S 1.79 -2.96 1.53", "S 1.87 -3.03 -1.64", "S -5.10 -2.94 1.58", "S -5.12 -2.95 -1.55", "Mo -4.98 0.96 0.00", "S -3.27 0.01 1.44", "S -3.38 -0.04 -1.54"]}, "run_times": ["relaxation with r²SCAN+rVV10 in our DFT code (3 atoms): 6 s on 8 vCPUs (AMD EPYC).", "starting structures, relaxed by the learned potential PET-MAD-S 1.6 (80 atoms): 50 s on 4 vCPUs (AMD EPYC).", "r²SCAN+rVV10 relaxations in our DFT code, with searches for lower electronic states, 24 runs (80 to 81 atoms): 116 to 1,537 s each on 16 vCPUs (AMD EPYC, AMD EPYC 9755, Intel Xeon).", "a search for resting places and paths, by the learned potential PET-MAD-S 1.6 (81 atoms): 763 s on 8 vCPUs (Intel Xeon).", "r²SCAN+rVV10 climbing elastic band in our DFT code, with a search for lower electronic states at its top, 6 runs (81 atoms): 924 to 7,611 s each on 16 vCPUs (AMD EPYC, Intel Xeon).", "single points in our DFT code, with searches for lower electronic states, by r²SCAN+rVV10, rev-vdW-DF2, RPBE, 5 runs (1 to 81 atoms): 107 to 3,264 s each on 16 vCPUs (AMD EPYC, Intel Xeon).", "HSE06+rVV10 single point in our DFT code, started from r²SCAN+rVV10's, with searches for lower electronic states, 4 runs (80 to 81 atoms): 78 to 139 s each on one H100.", "single points in our DFT code, with searches for lower electronic states, by r²SCAN+rVV10 (80 atoms): 339 s on 16 vCPUs (AMD EPYC).", "HSE06+rVV10 single point in our DFT code, started from r²SCAN+rVV10's, with searches for lower electronic states (1 atoms): 30 s on one H200.", "r²SCAN+rVV10 relaxation of the solid metal in our DFT code (1 atoms): 8 s on 8 vCPUs (AMD EPYC)."]}